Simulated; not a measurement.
{"title": "Ca dissolved in Al₃Sc", "series": ["Ca in intermetallic compounds, on a host atom's site", "Guests in Al₃Sc, on the Al site", "Guests in Al₃Sc, on the Sc site"], "method": "Plane-wave PAW DFT in our DFT code, in a neutral periodic cell of the ideal crystal, of fixed size, at 0 K, with no zero-point energy or spin–orbit coupling. The learned potential PET-OMat-S 1.0 proposed starting structures, and gives none of the values. r²SCAN relaxed them with quicker settings: a 2×2×2 k-mesh, a smearing of 0.2 eV, coarser grids, larger cores for a host's late metals, and plane waves that fade out around 390 eV. r²SCAN's energies are single points at those structures, on a 6×6×6 mesh (interpolated from a coarser one) with that cutoff at 390 eV and a search for lower electronic and magnetic states, and are extrapolated from a smearing of 0.1 eV to none. PBEsol, RPBE and optB86b-vdW gave single points on the coarse mesh, with spin only where r²SCAN has moments and with those structures stretched to each one's own lattice, and take r²SCAN's correction for the mesh.", "definitions": "A solution energy is that of putting one guest atom in the crystal, and is positive where that costs energy. The guest comes from face-centred cubic Ca. A removed host atom goes to a reservoir at either of two limits. Each is where the host meets that pure element (face-centred cubic Al; hexagonal close-packed Sc) or, if that comes first, where the other element's vacancies cost nothing. Each method has its own limits, which are named as in r²SCAN. These are outer bounds, which ignore antisites, the host's other compounds and any that the guest would form. A relaxation volume is by how much the defect would swell a free crystal, from the cell's pressure. The strain energy is roughly what that swelling would take off the solution energy, and hasn't been taken off. A route's highest saddle includes the making of any vacancy, and so is its activation energy in equilibrium, along its easiest direction. Routes and sites that aren't listed aren't compared, and may be lower.", "known_errors": "These solution energies haven't been checked against measurements. In compounds, activation energies were on average 51% off the measured ones, and 9 of 10 were too high. That misses our mark for the values. In tests, a final mesh 1.6 times as dense moved 9 solution energies by 0.03 eV on average (0.9% of their size, and 0.06 eV at most). Cells of twice the size moved 15 solution energies by 0.05 eV on average (1.4% of their size, and 0.19 eV at most). VASP in our DFT code's place moved 9 solution energies by 0.01 eV on average (0.3% of their size, and 0.03 eV at most).", "host": {"name": "Al₃Sc", "structure": "Cu₃Au type", "space_group": "Pm-3m (221)", "r²SCAN lattice constants, Å": [4.087, 4.087, 4.087], "r²SCAN bulk modulus, GPa": 94, "supercell": "108 sites, at least 12.26 Å from their images", "formation energy, eV per atom": {"r²SCAN": -0.49, "PBEsol": -0.47, "RPBE": -0.44, "optB86b-vdW": -0.48}, "r²SCAN mean Bader charges, e": {"Al": -0.42, "Sc": 1.25}, "r²SCAN chemical potentials, in eV from the pure elements'": {"Al-rich": {"Al": 0.0, "Sc": -1.97}, "Sc-rich": {"Al": -0.66, "Sc": 0.0}}}, "sites": {"on the Al site": {"solution energy, eV": {"against pure Al": {"r²SCAN": 2.1, "PBEsol": 1.96, "RPBE": 1.96, "optB86b-vdW": 1.82}, "Al-rich": {"r²SCAN": 2.1, "PBEsol": 1.96, "RPBE": 1.96, "optB86b-vdW": 1.82}, "Sc-rich": {"r²SCAN": 1.45, "PBEsol": 1.33, "RPBE": 1.38, "optB86b-vdW": 1.18}}, "agreement": "r²SCAN, PBEsol, RPBE and optB86b-vdW put its value against pure Al from 1.82 to 2.10 eV, a spread of 13% of r²SCAN's value.", "in r²SCAN": {"guest's nearest atoms' distances, Å": {"Al": [2.98, 2.98, 2.98, 2.98, 2.98, 2.98, 2.98, 2.98], "Sc": [3.0, 3.0, 3.0, 3.0]}, "guest's Bader charge, e": 1.1, "guest's Bader volume, Å³": 12.6, "guest's moment, μB": 0.0, "relaxation volume, Å³": 18.4, "those distances in the perfect crystal, Å": {"Al": [2.89, 2.89, 2.89, 2.89, 2.89, 2.89, 2.89, 2.89], "Sc": [2.89, 2.89, 2.89, 2.89]}, "guest's distance from the site, Å": 0.01, "largest move of a host atom, Å": 0.11, "strain energy of the fixed cell, eV": 0.05, "atoms around the guest (x y z from it, Å)": "Al -2.13 0.00 2.08; Al 0.00 2.13 2.08; Al 0.00 -2.13 2.08; Al 2.13 0.00 2.07; Al -2.13 0.00 -2.09; Al 0.00 -2.13 -2.09; Al 0.00 2.13 -2.09; Al 2.13 0.00 -2.09; Sc -2.12 -2.12 -0.01; Sc 2.12 -2.12 -0.01; Sc -2.12 2.12 -0.01; Sc 2.12 2.12 -0.01"}}, "on the Sc site": {"solution energy, eV": {"against pure Sc": {"r²SCAN": 1.46, "PBEsol": 1.27, "RPBE": 1.36, "optB86b-vdW": 1.18}, "Al-rich": {"r²SCAN": -0.51, "PBEsol": -0.62, "RPBE": -0.39, "optB86b-vdW": -0.74}, "Sc-rich": {"r²SCAN": 1.46, "PBEsol": 1.27, "RPBE": 1.36, "optB86b-vdW": 1.18}}, "agreement": "r²SCAN, PBEsol, RPBE and optB86b-vdW put its value against pure Sc from 1.18 to 1.46 eV, a spread of 19% of r²SCAN's value.", "in r²SCAN": {"guest's nearest atoms' distances, Å": {"Al": [2.93, 2.93, 2.93, 2.93, 2.93, 2.93, 2.93, 2.93, 2.93, 2.93, 2.93, 2.93]}, "guest's Bader charge, e": 1.07, "guest's Bader volume, Å³": 12.2, "guest's moment, μB": 0.0, "relaxation volume, Å³": 8.6, "those distances in the perfect crystal, Å": {"Al": [2.89, 2.89, 2.89, 2.89, 2.89, 2.89, 2.89, 2.89, 2.89, 2.89, 2.89, 2.89]}, "guest's distance from the site, Å": 0.0, "largest move of a host atom, Å": 0.04, "strain energy of the fixed cell, eV": 0.01, "atoms around the guest (x y z from it, Å)": "Al -2.07 -2.07 0.00; Al 0.00 -2.07 2.07; Al -2.07 0.00 2.07; Al -2.07 0.00 -2.07; Al 0.00 -2.07 -2.07; Al 2.07 -2.07 0.00; Al -2.07 2.07 0.00; Al 2.07 0.00 2.07; Al 0.00 2.07 2.07; Al 0.00 2.07 -2.07; Al 2.07 0.00 -2.07; Al 2.07 2.07 0.00"}}}, "compared": {"Al-rich": {"lowest of these sites": {"r²SCAN": "Sc site", "PBEsol": "Sc site", "RPBE": "Sc site", "optB86b-vdW": "Sc site"}, "each route's highest saddle over the guest on its lowest site, eV": {"by Al vacancies": {"r²SCAN": 5.12, "PBEsol": 5.04, "RPBE": 4.56, "optB86b-vdW": 4.87}}}, "Sc-rich": {"lowest of these sites": {"r²SCAN": "Al site", "PBEsol": "Sc site", "RPBE": "Sc site", "optB86b-vdW": "Al site"}, "each route's highest saddle over the guest on its lowest site, eV": {"by Al vacancies": {"r²SCAN": 1.86, "PBEsol": 1.89, "RPBE": 1.64, "optB86b-vdW": 1.67}}}}, "run_times": ["r²SCAN relaxation of the perfect supercell, in our DFT code (108 atoms): 33 s on 16 vCPUs (AMD EPYC).", "r²SCAN single points at the full cutoff, on the fine mesh with a search for lower electronic states, and on the coarse mesh, in our DFT code (108 atoms): 453 s on 16 vCPUs (AMD EPYC).", "single points in PBEsol, RPBE, optB86b-vdW, in our DFT code (108 atoms): 71 s on 8 vCPUs (AMD EPYC).", "relaxations of a reference crystal or molecule in each functional, in our DFT code, 8 runs (1 to 4 atoms): 5 to 22 s each on 8 vCPUs (AMD EPYC, Intel Xeon, Intel Xeon 6975P-C).", "a search for single sites' forms with the learned potential PET-OMat-S 1.0, which only proposes structures, 2 runs (108 atoms): 48 to 50 s each on 4 vCPUs (AMD EPYC).", "r²SCAN relaxations of one site, in our DFT code, 2 runs (108 atoms): 39 to 47 s each on 8 vCPUs (AMD EPYC 9755).", "r²SCAN single points at the full cutoff, on the fine mesh with a search for lower electronic states, and on the coarse mesh, in our DFT code, 2 runs (108 atoms): 22 to 24 s each on one H100.", "single points in PBEsol, RPBE, optB86b-vdW, in our DFT code, 2 runs (108 atoms): 11 s each on one H100."]}